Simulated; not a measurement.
{"formula": "In3HfF7", "space_group": "Cm", "property": "electronic permittivity and Born charges", "method": {"name": "HSE06 perturbation theory, with the ions held, on the structure from r²SCAN", "program": "dft", "known_error": "In our tests of HSE06 on 19 crystals without moments, the electronic permittivity was typically 2% from the measured one, and at worst 35% too low."}, "notes": ["The indices and the reflectance, at normal incidence, hold well below the gap and above the vibrations, and the polarisability is by Clausius and Mossotti's relation. A single permittivity is a mean over directions, and the single index and the reflectance follow from the mean electronic permittivity. The principal indices are listed lowest first, and the birefringence is their spread.", "Tensors have x along a and y in the plane of a and b, and a Born tensor is that of the atom at its site's listed position, with a row for each direction of the field. An element's sites are numbered in the structure's order.", "The values leave out spin–orbit coupling.", "The remaining notes are on the crystal's structure and ground state.", "The gap of a halide in r²SCAN is typically 25 to 35% too narrow, by our tests."], "caution": "Some of these results are doubtful; see the notes after them.", "values": {"electronic_permittivity": 3.27, "refractive_index": 1.81, "principal_refractive_indices": [1.715, 1.823, 1.885], "birefringence": 0.17, "reflectance_below_the_gap": 0.083, "electronic_polarisability_Å3_per_formula_unit": 22.5, "electronic_permittivity_tensor": [[3.12, 0, -0.28], [0, 3.32, 0], [-0.28, 0, 3.37]], "born_charges_e": [{"site": "In1", "mean": 1.83, "tensor": [[2.09, 0, -0.22], [0, 1.6, 0], [-0.52, 0, 1.8]]}, {"site": "In2", "mean": 1.77, "tensor": [[1.58, 0, -0.01], [0.01, 1.73, 0.08], [0.03, 0.28, 2.01]]}, {"site": "Hf", "mean": 5.1, "tensor": [[4.75, 0, -0.36], [0, 5.31, 0], [-0.14, 0, 5.22]]}, {"site": "F1", "mean": -1.63, "tensor": [[-0.85, 0, 0.93], [0, -1.58, 0], [0.95, 0, -2.46]]}, {"site": "F2", "mean": -1.54, "tensor": [[-1.44, 0, 0.5], [0, -1.52, 0], [0.32, 0, -1.67]]}, {"site": "F3", "mean": -1.44, "tensor": [[-2.47, 0, 0.44], [0, -0.76, 0], [0.64, 0, -1.08]]}, {"site": "F4", "mean": -1.5, "tensor": [[-1.56, 0.19, -0.32], [0.12, -1.31, 0.68], [-0.34, 0.62, -1.63]]}, {"site": "F5", "mean": -1.43, "tensor": [[-1.06, 0.11, -0.31], [0.11, -1.94, 0.53], [-0.32, 0.66, -1.28]]}]}, "structure": {"cell": {"a": 8.403, "b": 8.125, "c": 7.126, "beta": 115.85}, "sites": [["In", "2a", 0, 0, 0], ["In", "4b", 0.0186, 0.2328, 0.5339], ["Hf", "2a", 0.5447, 0, 0.1023], ["F", "2a", 0.018, 0, 0.3307], ["F", "2a", 0.4137, 0, 0.2831], ["F", "2a", 0.6963, 0, 0.9519], ["F", "4b", 0.197, 0.3234, 0.3047], ["F", "4b", 0.3905, 0.1781, 0.9299]], "relaxed_in": "r²SCAN", "starting_structure": "a calculated one from the Alexandria database"}, "ground_state": {"method": "r²SCAN", "program": "dft", "energy_above_hull_meV_per_atom": 56, "magnetic_order": "none"}, "notes_on_the_results": {"notes": ["Light that passes straight through the layers has indices of 1.761 and 1.823, which differ by 0.062.", "The structure's stability wasn't tested in HSE06. In r²SCAN a vibration at Γ is imaginary, at 50i cm⁻¹.", "The remaining notes are on the crystal's structure and ground state.", "The crystal's relaxation moved far from the starting structure."]}, "run_times": {"this_property": ["HSE06 single point (11 atoms, 12 k-points): 11 s on 16 vCPUs (AMD EPYC).", "HSE06 DFPT permittivity and Born charges with their ground state (11 atoms, 12 k-points, further k-points of its own for the field's response): 50 s on 16 vCPUs (AMD EPYC).", "Together these used 16 vCPU-minutes."]}}